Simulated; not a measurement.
{"film": "amorphous GeSe", "guest": "In", "method": "Plane-wave PAW DFT in our DFT code, at Γ, in fixed periodic cells with one added atom of the guest. Many starts were proposed by a learned potential, and r²SCAN found every structure here, with a cutoff of 330 eV, coarse grids and a held total spin. Energies are single points at those structures, with a free spin and the program's search for lower electronic states, in r²SCAN, r²SCAN+rVV10 and PBEsol at 570 eV, and in HSE06 and DD-PBE0 at 510 eV. (The cutoffs are smooth, and the program's warnings quote their upper ends, 10% higher.) Another method may prefer another site, spin or path than r²SCAN's. DD-PBE0 is PBE0 with 1/ε∞ of exact exchange, here 0.11. A full shell with a wide gap was tested for a magnetic state only in r²SCAN. There is no spin–orbit coupling, and no thermal or zero-point term. A cell's highest filled and lowest empty Kohn–Sham levels are given where they lie at the guest, shifted for its images, which can put them outside the gap.", "cells": "The film is modelled by 6 periodic cells, with no surface, which were chosen from 10 for a low energy and a wide gap. First a learned NEP potential quenched them from the melt at a median rate of about 0.5 K/ps under 0.3 GPa, and the learned PET-MAD-S 1.6 annealed those. r²SCAN, in an earlier build of our DFT code, then aged each by keeping whichever of over 100 local disturbances lowered it, and r²SCAN+rVV10 relaxed it to zero stress. This record uses 2 of them.", "check_against_measurements": "We found no measured energy of solution or charge level to check these against. In As₂Se₃, cells with Cu, Ag or Au are stablest at −1 at mid-gap, while tracers of all three drift as about +1 in the real glass. In HSE06, +1 lies under 0.1 eV higher (4% of the gap or less). The guest's Bader charge is nearly the same at both, so the glass holds the two further electrons. Ten ions' bonds in silica, two silicate glasses and As₂Se₃ were a mean of 3.7% from those in X-ray absorption, and mostly too long, which missed our mark of 3%. The measured ions have compensating charges nearby, which these lack, and six are in a glass of another composition.", "known_errors": "Cells scatter by a median 0.14 eV, and in 10 trials another seed's first search moved the stablest energy by a mean of 0.15 eV (each about 6% of a typical one), and at worst by 0.65 eV. In cells four times as large, 9 energies at charge +1 moved by a mean of 0.02 eV (about 1%), 16 at +2 by 0.10 eV (2%), and 10 at higher charges by 0.25 eV (5%), and at worst by 0.53 eV. About a tenth of charged sites have a potential that is centred away from the guest, and can be further off. VASP's r²SCAN, at the same structures, differed from 21 energies of solution by a mean of 0.04 eV (1.5%). A search twice as hard found a site over 0.1 eV lower for 16 of 81 charges, and ended that much higher for 3. Real films have rarer and deeper sites, and other defects, than a few small cells do, and their density may differ.", "film_alone": {"atoms_in_a_cell": {"Ge": 52, "Se": 52}, "density_g_per_cm3": 4.72, "r²SCAN_permittivity_at_Γ_as_a_median_of_three_cells": {"static": 15.19, "optical": 8.98}, "gap_at_Γ_eV": {"r²SCAN": 0.98, "r²SCAN+rVV10": 0.97, "PBEsol": 0.78, "HSE06": 1.33, "DD-PBE0": 1.3}}, "definitions": "An energy of solution is that of moving one atom from its own crystal (tetragonal In, relaxed in each semilocal method on a dense mesh), or from the vacuum, to the lowest site found in a cell. Any electrons go to or from the middle of that method's gap. A real contact sets another Fermi level, and each eV higher adds the charge × 1 eV, so a negative energy needn't mean that the metal dissolves. A charge is the whole cell's, and needn't be the guest's oxidation state. Its images are corrected by Kumagai and Oba's scheme. Charges from 0 to +3 were tried. A learned potential relaxed over 100 starts in a cell, in its voids and its bonds, and at each charge r²SCAN relaxed the lowest few and some others. The guest replaces no atom, so a slow reaction with the film could end lower. A charge has values only if r²SCAN leaves no loose electron, hole or spin in the film in at least half of the cells, though the film's own bonds may take up or give a pair of electrons. A level under 0 or over the gap lies in a band. Two of the film's atoms count as bonded up to 0.33 Å over their covalent radii's sum, unless both are Si, Ge, B or P and they share two or more N, O or C neighbours. A bond is listed as broken or made only if their distance also changes by over 0.5 Å, and a metal's contacts with metals, Si or Ge aren't listed.", "stablest_charge_at_mid-gap": {"r²SCAN": "+1", "r²SCAN+rVV10": "+1", "PBEsol": "+1", "HSE06": "+1", "DD-PBE0": "+1"}, "its_mean_energy_of_solution_eV": {"from_its_crystal": {"r²SCAN": -0.31, "r²SCAN+rVV10": -0.44, "PBEsol": -0.4}, "from_the_free_atom": {"r²SCAN": -2.71, "r²SCAN+rVV10": -3.09, "PBEsol": -3.12, "HSE06": -2.53, "DD-PBE0": -2.45}}, "references'_moments_μB": {"the_free_atom": 1.0}, "mean_charge_levels_over_the_valence_edge_eV": {"r²SCAN": {"+3/+1": 0.02, "+1/0": 0.71}, "r²SCAN+rVV10": {"+3/+1": 0.01, "+1/0": 0.7}, "PBEsol": {"+3/+1": -0.06, "+1/0": 0.66}, "HSE06": {"+3/+1": 0.23, "+1/0": 0.96}, "DD-PBE0": {"+3/+1": 0.17, "+1/0": 0.86}}, "methods_agree_on": {"the_stablest_charge": true, "the_sign_from_its_crystal": true, "the_sign_from_the_free_atom": true}, "by_charge": {"0": {"mean_from_its_crystal_eV": {"r²SCAN": -0.09, "r²SCAN+rVV10": -0.23, "PBEsol": -0.13}, "mean_from_the_free_atom_eV": {"r²SCAN": -2.49, "r²SCAN+rVV10": -2.87, "PBEsol": -2.85, "HSE06": -2.23, "DD-PBE0": -2.25}, "r²SCAN_lowest_sites": {"cell 1": {"from_its_crystal_eV": -0.04, "film's_bonds_changed": {"broken": {"Ge–Se": 1}, "made": {"Ge–Se": 1}}, "neighbours_Å": "Se 3.03, Se 3.04, Se 3.10", "guest's_Bader_charge_e": 0.61, "cell's_moment_μB": 1.0, "atoms_within_3.6_Å_of_the_guest_xyz": "Se 2.02 0.12 -2.25; Se 0.12 3.04 -0.15; Se 2.45 -0.59 1.81"}, "cell 2": {"from_its_crystal_eV": -0.14, "film's_bonds_changed": {"broken": {"Ge–Se": 3}, "made": {"Ge–Se": 2}}, "neighbours_Å": "Se 2.64, Ge 2.66, Se 2.72, Se 2.84, Ge 3.03", "guest's_Bader_charge_e": 0.86, "cell's_moment_μB": 1.0, "guest's_Hirshfeld_moment_μB": 0.01, "atoms_within_3.6_Å_of_the_guest_xyz": "Se 1.89 -1.52 1.04; Ge -1.29 1.56 -1.74; Se -1.41 0.67 2.23; Se 1.51 2.39 0.26; Ge -1.39 -2.67 -0.34; Ge 1.13 -3.22 -0.67"}}}, "+1": {"mean_from_its_crystal_eV": {"r²SCAN": -0.31, "r²SCAN+rVV10": -0.44, "PBEsol": -0.4}, "mean_from_the_free_atom_eV": {"r²SCAN": -2.71, "r²SCAN+rVV10": -3.09, "PBEsol": -3.12, "HSE06": -2.53, "DD-PBE0": -2.45}, "r²SCAN_lowest_sites": {"cell 1": {"from_its_crystal_eV": -0.18, "charge_correction_in_that_eV": 0.1, "film's_bonds_changed": {"broken": {"Ge–Se": 3}, "made": {"Ge–Se": 1}}, "neighbours_Å": "Se 2.62, Ge 2.68, Se 2.69, Se 2.73", "guest's_Bader_charge_e": 0.85, "cell's_moment_μB": 0, "atoms_within_3.6_Å_of_the_guest_xyz": "Se 0.65 -1.72 1.87; Ge -0.30 2.65 0.28; Se 2.18 -0.82 -1.35; Se -1.72 -1.21 -1.74; Se -0.11 2.06 2.77; Ge 0.81 -0.08 3.50"}, "cell 2": {"from_its_crystal_eV": -0.44, "charge_correction_in_that_eV": 0.07, "film's_bonds_changed": {"broken": {"Ge–Se": 1}}, "neighbours_Å": "Ge 2.66, Se 2.72, Se 2.85, Se 2.95, Ge 2.98, Se 3.09", "guest's_Bader_charge_e": 0.88, "cell's_moment_μB": 0, "atoms_within_3.6_Å_of_the_guest_xyz": "Ge -1.31 1.72 -1.55; Se 1.97 -1.20 1.44; Se -1.40 0.81 2.34; Se 1.52 2.49 0.41; Ge -1.28 -2.65 0.52; Se 1.55 -1.80 -1.97; Ge 1.20 -3.14 0.12"}}}, "+3": {"mean_from_its_crystal_eV": {"r²SCAN": 0.63, "r²SCAN+rVV10": 0.51, "PBEsol": 0.5}, "mean_from_the_free_atom_eV": {"r²SCAN": -1.77, "r²SCAN+rVV10": -2.13, "PBEsol": -2.22, "HSE06": -1.65, "DD-PBE0": -1.5}, "r²SCAN_lowest_sites": {"cell 1": {"from_its_crystal_eV": 0.54, "charge_correction_in_that_eV": 0.72, "film's_bonds_changed": "none", "neighbours_Å": "Ge 2.61, Se 2.62, Se 2.63, Se 2.65", "guest's_Bader_charge_e": 1.01, "cell's_moment_μB": 0, "atoms_within_3.6_Å_of_the_guest_xyz": "Ge 0.51 -2.56 -0.03; Se -2.58 0.44 -0.08; Se 1.30 1.03 -2.04; Se 0.34 0.13 2.62"}, "cell 2": {"from_its_crystal_eV": 0.72, "charge_correction_in_that_eV": 0.65, "film's_bonds_changed": {"broken": {"Ge–Se": 1}, "made": {"Ge–Se": 1}}, "neighbours_Å": "Ge 2.65, Ge 2.70, Se 2.73, Se 2.81", "guest's_Bader_charge_e": 0.68, "cell's_moment_μB": 0, "atoms_within_3.6_Å_of_the_guest_xyz": "Ge -0.45 -1.79 -1.89; Ge -1.13 2.44 0.26; Se 2.50 0.60 0.93; Se -1.74 -0.89 2.02"}}}}, "charges_with_no_value": {"+2": "In r²SCAN a hole lies in the film, or in a new bond between its anions, in most or all of the cells."}, "doubts": ["Some of these results are doubtful; see the notes after them."], "notes_on_the_results": {"doubts": ["At charge 0 in cell 1, in r²SCAN, r²SCAN+rVV10 and PBEsol, a hole lies in the film, or in a new bond between its anions.", "At charge 0 in cell 1, in HSE06 and DD-PBE0, much of the spin lies in the film, away from the guest.", "At charge 0 in cell 1, the program questions the state or energy in r²SCAN, r²SCAN+rVV10, PBEsol, HSE06 and DD-PBE0 (unconfirmed_state).", "At charge 0 in cell 2, in PBEsol, an electron lies in the film, away from the guest."]}, "run_times": ["the guest's starting places, by geometry alone, 2 runs: 8 to 9 s each on 4 vCPUs (AMD EPYC 9755).", "relaxations with a learned potential, and not DFT, 16 runs (105 atoms): 3 to 19 s each on one shared H100.", "relaxations at each charge, in r²SCAN at the searches' cutoff, in our DFT code, 2 runs (105 atoms): 83 to 97 s each on one H100.", "single points in r²SCAN, then r²SCAN+rVV10, then PBEsol, with the search for lower states, in our DFT code, 8 runs (104 to 105 atoms): 242 to 2,316 s each on 8 vCPUs (AMD EPYC, AMD EPYC 9755).", "single points in HSE06, then DD-PBE0, with the search for lower states, in our DFT code, 2 runs (104 atoms): 42 to 49 s each on one H200.", "single points in HSE06, then DD-PBE0, with the search for lower states, in our DFT code, 6 runs (105 atoms): 45 to 81 s each on one H100.", "relaxations of the film with the guest taken out, in r²SCAN at the searches' cutoff, in our DFT code, 2 runs (104 atoms): 675 to 1,589 s each on 4 vCPUs (AMD EPYC 9755).", "single points in r²SCAN, with the search for lower states, in our DFT code, 2 runs (104 atoms): 169 to 416 s each on 8 vCPUs (AMD EPYC 9755).", "the free atom in r²SCAN, in our DFT code (1 atoms): 252 s on 8 vCPUs (AMD EPYC).", "the free atom in r²SCAN+rVV10, in our DFT code (1 atoms): 210 s on 8 vCPUs (AMD EPYC).", "the free atom in PBEsol, in our DFT code (1 atoms): 164 s on 8 vCPUs (AMD EPYC).", "the free atom in HSE06, in our DFT code (1 atoms): 143 s on 8 vCPUs (AMD EPYC).", "the free atom in DD-PBE0, in our DFT code (1 atoms): 200 s on 8 vCPUs (AMD EPYC).", "the guest's own crystal, relaxed in r²SCAN, in our DFT code (1 atoms): 46 s on 8 vCPUs (AMD EPYC).", "the guest's own crystal, relaxed in r²SCAN+rVV10, in our DFT code (1 atoms): 32 s on 8 vCPUs (AMD EPYC).", "the guest's own crystal, relaxed in PBEsol, in our DFT code (1 atoms): 26 s on 8 vCPUs (AMD EPYC)."]}